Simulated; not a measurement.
{"formula": "KNaLaNbO5", "space_group": "P4/nmm", "property": "point defect", "of": {"defect": "Ti on Nb's site"}, "method": {"name": "HSE06 supercell at one k-point, with the atoms held where r²SCAN left them after a search in PBEsol, and corrected for its size", "program": "VASP 6.6.1, with our DFT code for the band gap and the permittivities, and pydefect 0.10.1 for the correction"}, "notes": ["Charges from +3 to −1 were calculated, in a supercell of 72 atoms whose images lie 11.6 Å apart. There, at one mean-value k-point, away from Γ, VASP relaxed 20 defect structures with PBEsol, and then, with r²SCAN, the best at each charge that the defect held. A relaxation stops, often at its first step in the second functional, once it is predicted to gain under 4 meV more in the first or 8 meV in the second, and that gain is counted. One that runs out of steps may have up to 50 meV left. The size correction (after Kumagai and Oba) uses a static permittivity of 13.7 to 13.9 by axis.", "VASP then ran HSE06 on four of the defect's structures and on the perfect cell, with the atoms held. Those are the states that were stable in r²SCAN or might become so, with any other spin that lay lowest in PBEsol but that neither of the two could hold, and the hybrid hasn't tested any other charge. The valence-band top is the perfect cell's highest level, moved by r²SCAN's step from its k-point to the true top, and the gap of 5.1 eV is HSE06's by our DFT code.", "Where Ti has a partly filled d or f shell, its levels are less sure, since its structures and spins come from semilocal functionals, and a hybrid too can misplace such a shell. Much of the conduction-band bottom lies on La, whose 4f levels r²SCAN misplaces, so the defect's levels are less sure than usual.", "This Ti has no valence electron left to give once the defect's charge is −1, so at +1 the further holes are on the host's atoms. Only the nearest neighbours are listed, so longer bonds may be left out.", "The remaining notes are on the crystal's structure and ground state.", "In a wide-gap oxide of Ti, V, Nb, Ta, Mo or W, the gap in r²SCAN is typically 0 to 15% below the measured edge of absorption, by our tests."], "caution": "Some of these results are doubtful; see the notes after them.", "structure": {"origin_choice": 2, "cell": {"a": 5.796, "c": 8.271}, "sites": [["K", "2a", 0.75, 0.25, 0], ["Na", "2c", 0.25, 0.25, 0.2413], ["La", "2b", 0.75, 0.25, 0.5], ["Nb", "2c", 0.25, 0.25, 0.747], ["O", "2c", 0.25, 0.25, 0.9686], ["O", "8j", 0.0216, 0.0216, 0.6762]], "relaxed_in": "r²SCAN", "starting_structure": "a measured one from the Crystallography Open Database"}, "values": {"host_band_gap_eV": 5.07, "stable_charges": [1, 0, -1], "further_charges_may_be_stable": true, "transition_levels": [{"charges": "+1/0", "above_valence_band_eV": 1.26, "below_conduction_band_eV": 3.81}, {"charges": "0/-1", "above_valence_band_eV": 1.28, "below_conduction_band_eV": 3.79}]}, "ground_state": {"method": "r²SCAN", "program": "our DFT code", "energy_above_hull_meV_per_atom": 0, "magnetic_order": "none"}, "notes_on_the_results": {"notes": ["A charge of +2 isn't counted, since in r²SCAN the last carrier at +2 lies on the host, and is repelled by the defect.", "As the Fermi level rises through the gap, the defect's charge seems to go from +2 to +1, then 0, then −1. (+2/+1) isn't settled, and came out 0.46 eV above the valence-band top and 4.61 eV below the conduction-band bottom. (+1/0) lies 1.26 eV above the valence-band top and 3.81 eV below the conduction-band bottom. (0/−1) lies 1.28 eV above the valence-band top and 3.79 eV below the conduction-band bottom.", "Counting from the valence-band top, the study from r²SCAN's energies, in the same gap, has (+2/+1) at 0.60 eV; (+1/0) at 0.86 eV; (0/−1) at 1.29 eV. Not all of that study's levels are settled.", "At a charge of −1, it has 5 O at 1.79 to 1.98 Å, where Nb had 5 O at 1.83 to 1.96 Å. At a charge of 0, with one unpaired electron and 89% of the atoms' spin on two O, it has 5 O at 1.77 to 1.99 Å, where Nb had 5 O at 1.83 to 1.96 Å. At a charge of +1, it has 5 O at 1.80 to 2.01 Å, where Nb had 5 O at 1.83 to 1.96 Å, and one O atom has moved 1.6 Å off its site, and two O have formed a bond of 1.52 Å. At a charge of +2, with one unpaired electron and 93% of the atoms' spin on two O, it has 5 O at 1.79 to 2.11 Å, where Nb had 5 O at 1.83 to 1.96 Å, and lies 0.3 Å off the site, and one O atom has moved 2.8 Å off its site, and two O have formed a bond of 1.38 Å.", "At a charge of +2, HSE06 leaves a force of 2.3 eV/Å, net of any in the perfect cell, on an atom, so that state might gain up to some tenths of an eV by relaxing.", "The charge 0 is stable by only 0.01 eV, which is within this method's error, so it may not be stable at all. In the study in r²SCAN, the last hole at a charge of +1 is bound hardly more deeply, if at all, than one that traps itself in the perfect crystal, which gains 0.96 eV with its self-interaction avoided. So it may belong or pass to the host, and that charge may not be stable. In such a compound of Nb, HSE06's gap may be too wide as well as too narrow, and the levels' depths err with it."], "on_the_method": {"known_error": "Only two deep acceptors' levels were checked, which were 0.06 and 0.13 eV deeper than measured."}}, "run_times": {"this_property": ["Our DFT code, r²SCAN single point (18 atoms, 36 k-points): 7 s on 4 vCPUs (Intel Xeon 6975P-C).", "Our DFT code, HSE06 single point (18 atoms, 32 k-points): 42 s on 16 vCPUs (AMD EPYC).", "Our DFT code, r²SCAN single point with band energies (18 atoms, 64 k-points, bands at 4 k-points): 12 s on 4 vCPUs (AMD EPYC).", "Our DFT code, r²SCAN DFPT Γ-point phonons, permittivity and Born charges with their ground state (18 atoms, 36 k-points, further k-points of its own for the field's response): 37 s on 16 vCPUs (AMD EPYC).", "pydefect, finite-size charge corrections, 23 runs: 2 to 3 s each on 4 vCPUs, summing to 50 s.", "Its runs, timed or not, include those on the perfect crystal, and the semilocal search for the defect's structures."]}}